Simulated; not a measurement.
{"formula": "Na2PuSe3", "space_group": "C2/m", "property": "refractive index and optical absorption", "method": {"name": "r²SCAN+rVV10 by independent particles, moved to HSE06's gap, without excitons, local fields, phonons or spin–orbit coupling", "program": "dft", "known_error": "We have no test on magnets, and in our tests on 54 other crystals with direct gaps over 1.2 eV, it missed the refractive index measured below the gap by 3% on average."}, "notes": ["Spin–orbit coupling, which is left out, splits a partly filled f shell, and may change the gap and this spectrum markedly.", "The onsets share the error of HSE06's gap. We have no test on such magnets, and in our tests on four magnetic dioxides of actinides HSE06 missed the measured gap by 0.3 eV on average.", "The remaining notes are on the crystal's structure and ground state.", "A partly filled 5f shell has several states in r²SCAN, and a calculation can end in one that is up to 0.1 eV per atom above the lowest, with another gap and another ranking of the magnetic orders.", "r²SCAN puts the filled 5f levels of plutonium too high and the empty ones too low, so the real gap may be much wider than r²SCAN's.", "With spin–orbit coupling a gap in r²SCAN+rVV10 is usually too narrow, so it needn't be nearer the real one than the gap without.", "r²SCAN+rVV10 can choose the wrong magnetic order, or give one to a crystal that really has none."], "caution": "Some of these results are doubtful; see the notes after them.", "values": {"refractive_index_at_long_wavelengths": 2.61, "electronic_permittivity": 6.8, "refractive_index_at_589_nm": 2.74, "refractive_index_at_589_nm_by_polarisation": {"along b": 2.68, "nearly perpendicular to the bc plane": 2.79, "at 6° from c": 2.78}, "birefringence_at_long_wavelengths": 0.374, "birefringence_at_589_nm": 0.104, "abbe_number": null, "onset_of_direct_absorption_at_1_per_μm_eV": 1.48, "onset_above_band_gap_eV": 0.19, "onset_of_direct_absorption_at_10_per_μm_eV": 1.74, "direct_absorption_at_589_nm_per_μm": 15, "efficiency_of_an_ideal_solar_cell_0.5_μm_thick_by_direct_absorption_percent": 27.2}, "structure": {"cell": {"a": 7.183, "b": 12.602, "c": 7.195, "beta": 109.87}, "sites": [["Na", "2a", 0, 0, 0], ["Na", "2d", 0, 0.5, 0.5], ["Na", "4g", 0, 0.3403, 0], ["Pu", "4h", 0, 0.167, 0.5], ["Se", "4i", 0.226, 0, 0.7333], ["Se", "8j", 0.2461, 0.1767, 0.2671]], "relaxed_in": "r²SCAN+rVV10", "starting_structure": "a calculated one from the Alexandria database"}, "ground_state": {"method": "r²SCAN+rVV10", "program": "dft", "energy_above_hull_meV_per_atom": 0, "magnetic_order": "antiferromagnetic", "kind_of_order_is_decided_in_this_method": false}, "notes_on_the_results": {"notes": ["Every transition is moved up by 0.89 eV, which makes the least direct gap 1.45 eV, as in HSE06. The band gap in HSE06 is 1.29 eV, and without phonons nothing is absorbed between the two.", "The transition across r²SCAN+rVV10's least direct gap is forbidden or nearly so: its Kane energy 2|p|²/m is under 0.01 eV. The first transition at that point whose mean Kane energy is 1 eV or more lies 2.26 eV higher.", "Some polarisation reaches 1 per μm at 1.45 eV, and at 1.74 eV all of them do, a spread of 0.28 eV. The first polarisation lies along b and the last nearly perpendicular to the ab plane, 90° apart.", "Up to 8 eV, the mean ε₂, smoothed by 0.1 eV, has peaks of 4.3 at 2.5 eV, 5.4 at 4.7 eV and 5.6 at 5.9 eV.", "Light of 589 nm lies above the direct gap, so the index there is the real part of a complex one, which we haven't tested and which can change fast with the wavelength. The mean index doesn't rise from 656 nm to 486, where it is 2.82 and 2.51, so it has no Abbe number.", "Sunlight (AM1.5G) offers 36.0 mA/cm² above the band gap of 1.29 eV, of which a film 500 nm thick on a mirror, with no reflection at its front, absorbs 29.8 by direct transitions. With only the radiative loss of a perfect absorber with that gap, a film's efficiency would be 27.2%. That is as uncertain as the absorption near the edge.", "The shift exceeds the gap that it corrects, so the strength of the absorption near the edge is uncertain. Where that absorption is strong, the index is uncertain too, even at long wavelengths. In a magnet one shift for all transitions is crude, and those within an ion's own shell, which colour many such crystals, are missing. With Pu, spin–orbit coupling could lower the edge by anything from almost nothing to about 1.2 eV, and no value from this spectrum is corrected for that. If p, d or f levels of Pu form a band edge, spin–orbit coupling mixes them, which can brighten a weak or forbidden transition, though not one that parity forbids, and can shrink the spread between polarisations. r²SCAN+rVV10 misplaces the f levels of Pu, so the transitions from or to them are unreliable.", "The remaining notes are on the crystal's structure and ground state.", "The ground state's moments on plutonium are the spins alone, without the orbital moments that spin–orbit coupling brings. The real moments on plutonium, and their order, may be quite different, or they may vanish.", "The magnetic order is undecided, since the lowest states are too close to rank with confidence.", "The gap depends on the order: in r²SCAN+rVV10 and on the same k-points, another state, with a net moment of 4.0 μB per formula unit, has a gap that is 0.08 eV narrower.", "The ground state's band edges weren't searched for again with spin–orbit coupling, so its gap with that may be too wide."]}, "run_times": {"this_property": ["HSE06 single point with band energies (24 atoms, 12 k-points, bands at 5 k-points, spin-polarised): 18 min on 32 vCPUs (Intel Xeon).", "PBEsol+U single point, 2 runs (24 atoms, 4 k-points, spin-polarised): 52 to 97 s each on 4 vCPUs (Intel Xeon).", "PBEsol+U single point (24 atoms, 4 k-points, spin-polarised): 39 s on 16 vCPUs (AMD EPYC).", "PBEsol+U search for the lowest filling of the orbitals (24 atoms, 4 k-points, spin-polarised, light settings): 9.8 min on 16 vCPUs (Intel Xeon).", "HSE06 single point with band energies, with its SCF unconverged, 2 runs (24 atoms, 12 k-points, bands at 5 k-points, spin-polarised): 5.7 to 6.6 min each on 32 vCPUs (Intel Xeon).", "r²SCAN+rVV10 single point with independent-particle optics (24 atoms, 80 k-points, 159 empty bands, k·p interpolation between the k-points, spin-polarised): 50 min on 32 vCPUs (Intel Xeon).", "r²SCAN+rVV10 single point with independent-particle optics (24 atoms, 80 k-points, 1 k-point for the optics, 84 empty bands, spin-polarised): 6.9 min on 16 vCPUs (AMD EPYC).", "Together these used 48 vCPU-hours."]}}